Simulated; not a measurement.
{"formula": "MgGa2Se4", "space_group": "I-4", "property": "band gap under pressure", "method": {"name": "r²SCAN+rVV10, from cells of slightly less and more volume with the shape and atoms relaxed, at 0 K", "program": "dft", "known_error": "In our tests of r²SCAN on nine mostly stiff crystals without moments, the gap's dE/d ln V was on average 1.0 eV from the measured one and its dE/dP 7 meV per GPa, though a soft crystal's error per GPa can be many times that."}, "notes": ["The remaining notes are on the crystal's structure and ground state.", "The gap in r²SCAN+rVV10 is typically 20 to 30% too narrow, by our tests."], "caution": "The crystal's structure or ground state is in some doubt; see the notes after the results.", "structure": {"cell": {"a": 5.719, "c": 10.741}, "sites": [["Mg", "2a", 0, 0, 0], ["Ga", "2b", 0, 0, 0.5], ["Ga", "2c", 0, 0.5, 0.25], ["Se", "8g", 0.2308, 0.2445, 0.6357]], "relaxed_in": "r²SCAN+rVV10", "starting_structure": "a calculated one, made by putting other elements into a structure from the Materials Project or the Crystallography Open Database and relaxing it with the learned potential PET-OMat"}, "values": {"gap_slope_with_pressure_meV_per_GPa": 75.2, "gap_slope_with_log_volume_eV": -3.03, "least_direct_gap_slope_with_log_volume_eV": -3.28, "hydrostatic_bulk_modulus_GPa": 40.3}, "ground_state": {"method": "r²SCAN+rVV10", "program": "dft", "energy_above_hull_meV_per_atom": 0, "band_gap_eV": 2.5, "magnetic_order": "none"}, "notes_on_the_results": {"notes": ["With 2% less and more volume (steps of 0.02 in ln V), and the shape and atoms relaxed, the pressure changes by +0.84 and −0.77 GPa, which is a bulk modulus of 40.3 GPa. Each 1% of volume changes a by 0.39% and c by 0.22%.", "The r²SCAN+rVV10 gap changes by +57 meV when squeezed and by −64 meV when stretched, so dE/d ln V is −3.03 eV and dE/dP is 75.2 meV per GPa.", "The least direct gap changes by +65 meV when squeezed and by −66 meV when stretched, so its dE/d ln V is −3.28 eV and its dE/dP is 81.5 meV per GPa.", "The remaining notes are on the crystal's structure and ground state.", "Learned potentials relaxed some other structures of this formula and put them higher, and DFT didn't calculate them, so one may still be lower."]}, "run_times": {"this_property": ["r²SCAN+rVV10 relaxation in a fixed cell, 3 runs (7 atoms, 245 k-points): from 15 s (2 steps) to 26 s (4 steps) on 4 vCPUs, summing to 61 s.", "r²SCAN+rVV10 relaxation in a fixed cell, 4 runs (7 atoms, 245 k-points): from 7 s (1 step) to 10 s (2 steps) on 16 vCPUs (AMD EPYC), summing to 34 s.", "r²SCAN+rVV10 single point with band energies, 3 runs (7 atoms, 4×4×4 k-mesh, bands at 45 k-points): 8 to 13 s each on 4 vCPUs (AMD EPYC), summing to 32 s.", "Together these used 15 vCPU-minutes."]}}